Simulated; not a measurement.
{"formula": "TiRuRhIn", "space_group": "F-43m", "property": "band gap", "method": {"name": "HSE06, without phonons or spin–orbit coupling, but for the values that name the coupling", "program": "dft", "known_error": "In our tests HSE06 closed several narrow gaps, of up to 0.3 eV, and an optical one of 0.75 eV. A zero can also be false where the real crystal has a lower symmetry."}, "notes": ["The change that spin–orbit coupling makes to the gap is from HSE06 made self-consistent with it."], "values": {"band_gap_eV": 0.0, "band_gap_with_spin_orbit_eV": 0.0}, "structure": {"cell": {"a": 6.264}, "sites": [["Ti", "4a", 0, 0, 0], ["Ru", "4c", 0.25, 0.25, 0.25], ["Rh", "4d", 0.75, 0.75, 0.75], ["In", "4b", 0.5, 0.5, 0.5]], "relaxed_in": "r²SCAN", "starting_structure": "a calculated one from the Alexandria database"}, "ground_state": {"method": "r²SCAN", "program": "dft", "energy_above_hull_meV_per_atom": 12, "band_gap_eV": 0.0, "magnetic_order": "none"}, "notes_on_the_results": {"notes": ["The valence and conduction bands overlap, by at least 0.14 eV.", "With the coupling, the valence and conduction bands overlap, by at least 0.12 eV."]}, "run_times": {"this_property": ["HSE06 single point with band energies (4 atoms, 6×6×6 k-mesh, bands at 2 k-points): 7 s on 16 vCPUs (AMD EPYC).", "r²SCAN+SOC single point with band energies (4 atoms, 432 k-points, with a search for the band edges over many further k-points): 12 s on 4 vCPUs (AMD EPYC).", "HSE06+SOC single point with band energies (4 atoms, 6×6×6 k-mesh, bands at 1 k-point): 47 s on 16 vCPUs (AMD EPYC).", "Together these used 15 vCPU-minutes."]}}